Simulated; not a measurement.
{"formula": "Ge3Ir2S3", "space_group": "R-3", "property": "band gap", "method": {"name": "HSE06, without phonons or spin–orbit coupling, but for the values that name the coupling", "program": "dft", "known_error": "In our tests on nine compounds of Pd, Pt or Ir without moments, none an oxide, fluoride or chloride, HSE06 missed the measured gap by 0.3 eV on average, either way."}, "notes": ["In our tests on eight semiconductors of Ru or Ir, HSE06's gaps were 0.3 eV wider than measured on average, and r²SCAN's were the nearer in six.", "The change that spin–orbit coupling makes to the gap is from HSE06 made self-consistent with it.", "Coordinates of k are in the reciprocal axes of the conventional cell."], "values": {"band_gap_eV": 1.59, "gap_type": "indirect", "valence_top_at": "Γ", "conduction_bottom_at": "zone-boundary point k = (0, 0, 1.5)", "least_direct_gap_eV": 1.84, "least_direct_gap_at": "Γ", "band_gap_with_spin_orbit_eV": 1.59, "least_direct_gap_with_spin_orbit_eV": 1.84}, "structure": {"cell": {"a": 11.768, "c": 14.482}, "sites": [["Ge", "18f", 0.0168, 0.1781, 0.3399], ["Ge", "18f", 0.0588, 0.6, 0.6027], ["Ir", "6c", 0, 0, 0.2482], ["Ir", "18f", 0.0004, 0.4987, 0.7528], ["S", "18f", 0.0251, 0.1881, 0.8348], ["S", "18f", 0.0508, 0.596, 0.0958]], "relaxed_in": "r²SCAN", "starting_structure": "a calculated one from the Open Quantum Materials Database"}, "ground_state": {"method": "r²SCAN", "program": "dft", "energy_above_hull_meV_per_atom": 0, "band_gap_eV": 1.19, "band_gap_with_spin_orbit_eV": 1.19, "magnetic_order": "none"}, "run_times": {"this_property": ["HSE06 single point with band energies (32 atoms, 32 k-points, bands at 1 k-point): 41 s on 32 vCPUs (AMD EPYC).", "HSE06 single point (32 atoms, 2×2×2 k-mesh): 13 s on 16 vCPUs (AMD EPYC).", "HSE06+SOC single point (32 atoms, 2×2×2 k-mesh): 55 s on 32 vCPUs (AMD EPYC).", "Together these used 55 vCPU-minutes."]}}